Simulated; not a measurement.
{"formula": "CuNiSe2", "space_group": "P-1", "property": "relaxed structure and formation energy", "method": {"name": "r²SCAN", "program": "dft", "known_error": "On magnetic metals in our tests, it missed measured formation enthalpies by 0.08 eV per atom and volumes by 2% on average. Its competing phases and elements may have used any of our builds. Put on one zero, their energies agreed within 0.13 meV per atom in nine of ten, but about one magnetic run in fifty ended in another state."}, "notes": ["A learned potential took the relaxation's first steps, and DFT finished it. No distortion of lower symmetry was looked for, except any that an order of spins or orbitals brings, so the crystal may be unstable against one.", "The hull is built from a list of measured and predicted phases of these elements, in the same method. Most of those were relaxed by a learned potential and then loosely by DFT, which in a few left the potential's cell as it was.", "In our tests the cohesive energies of 22 transition metals missed by 0.4 eV per atom on average, and a compound carries its elements' errors in proportion.", "The states at the Fermi level are averaged over about 0.1 eV.", "A label such as Se1 counts that element's sites, in the structure's order.", "The formation energy is relative to fcc Cu, ferromagnetic fcc Ni and trigonal Se.", "Without a U, r²SCAN can turn an insulating sulfide or selenide with moments into a metal, as r²SCAN did GaV₄S₈ in our tests, though most such metals had no gap in HSE06 either."], "caution": "Some of these results are doubtful; see the notes after them.", "structure": {"cell": {"a": 3.974, "b": 6.114, "c": 6.201, "alpha": 102.29, "beta": 95.37, "gamma": 99.6}, "sites": [["Cu", "2i", 0.0029, 0.12, 0.203], ["Ni", "2i", 0.3307, 0.5304, 0.2342], ["Se", "2i", 0.1275, 0.2844, 0.8735], ["Se", "2i", 0.4317, 0.7419, 0.6079]], "relaxed_in": "r²SCAN", "before_relaxation": {"source": "a calculated one from the Alexandria database", "space_group": "P-1", "cell": {"a": 4.05, "b": 6.075, "c": 6.183, "alpha": 102.11, "beta": 95.12, "gamma": 99.28}, "sites": [["Cu", "2i", 0.0021, 0.1232, 0.2046], ["Ni", "2i", 0.3389, 0.5311, 0.2319], ["Se", "2i", 0.1229, 0.2884, 0.8717], ["Se", "2i", 0.4388, 0.7476, 0.6038]]}}, "values": {"formation_energy_eV_per_atom": -0.262, "energy_above_hull_meV_per_atom": 33, "cohesive_energy_eV_per_atom": 3.66, "band_gap_eV": 0.0, "states_at_fermi_level_per_eV_per_atom": 0.37, "unenhanced_sommerfeld_coefficient_mJ_per_K2_per_mol_of_atoms": 0.88, "density_g_per_cm3": 6.47, "volume_Å3_per_atom": 17.98, "magnetic_order": "antiferromagnetic", "kind_of_order_is_decided_in_this_method": true, "net_moment_μB_per_formula_unit": 0.0, "dimensions_of_bonding": 3, "is_polar": false, "nearest_neighbours_Å": {"Cu–Se": 2.35, "Ni–Se": 2.36}, "neighbours": {"Cu": "4 Se at 2.35 to 2.52 Å, 1 Ni at 2.59 Å and 1 Cu at 2.63 Å [CuSe₄ tetrahedron, angles 94 to 115°]", "Ni": "5 Se at 2.36 to 2.48 Å and 1 Cu at 2.59 Å", "Se1": "2 Cu at 2.37 and 2.52 Å and 3 Ni (1 at 2.40, 1 at 2.41 and 1 at 2.48 Å)", "Se2": "2 Cu at 2.35 and 2.36 Å and 2 Ni at 2.36 and 2.38 Å"}, "shortest_distances_of_other_pairs_Å": {"Ni–Ni": 3.29}, "lowest_mixture_of_other_formulas": [{"formula": "CuNi2Se4", "space_group": "Fd-3m", "share_of_atoms": 0.875, "formation_energy_eV_per_atom": -0.337, "structure_is_from": "Alexandria"}, {"formula": "Cu", "share_of_atoms": 0.125}], "energy_above_that_mixture_meV_per_atom": 33}, "notes_on_the_results": {"notes": ["Through its 4 Se, Cu shares edges with 1 Cu and 1 Ni, and corners with 2 Cu (Cu–Se–Cu 115°) and 8 Ni. Through its 5 Se, Ni shares edges with 1 Cu and 3 Ni, and corners with 8 Cu and 2 Ni (Ni–Se–Ni 109°).", "Learned potentials relaxed some other structures of this formula and put them higher, and DFT didn't calculate them. The nearest is in space group P-42m, and is estimated to lie about 60 meV per atom higher.", "The relaxed crystal is itself among the listed phases, one from Alexandria.", "DFT often gives a metal weak moments that the real one lacks, so this one's may not be real."]}, "run_times": {"relaxation_and_ground_state": ["The learned potential PET-OMat, first guess at the structure, which DFT may not use (8 atoms): 9 s on 4 vCPUs (AMD EPYC).", "r²SCAN single point, 2 runs (8 atoms, 72 k-points, spin-polarised): 19 to 24 s each on 4 vCPUs (AMD EPYC).", "r²SCAN single point, 22 runs: from 9 s (8 atoms, 320 k-points, light settings) to 61 s (16 atoms, 180 k-points, spin-polarised, light settings) on 16 vCPUs (AMD EPYC), summing to 13 min.", "r²SCAN relaxation, 3 runs: from 14 s (8 atoms, 300 k-points, 5 steps) to 1.8 min (16 atoms, 150 k-points, spin-polarised, 7 steps) on 16 vCPUs (AMD EPYC), summing to 2.4 min.", "r²SCAN single point with band energies (16 atoms, 336 k-points, bands at 434 k-points, spin-polarised): 2.3 min on 16 vCPUs (AMD EPYC).", "Together these used 4.6 vCPU-hours."]}}